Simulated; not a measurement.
{"formula": "Ba2AgIn3Sn4", "space_group": "P-4m2", "property": "relaxed structure and formation energy", "method": {"name": "r²SCAN", "program": "dft", "known_error": "On alloys and other crystals with few anions or none in our tests, it missed measured formation enthalpies by 0.05 eV per atom and volumes by 1.5% on average. Its competing phases and elements may have used any of our builds. Put on one zero, their energies agreed within 0.13 meV per atom in nine of ten, but about one magnetic run in fifty ended in another state."}, "notes": ["A learned potential took the relaxation's first steps, and DFT finished it. No distortion of lower symmetry was looked for, except any that an order of spins or orbitals brings, so the crystal may be unstable against one.", "The values with spin–orbit coupling rest on a further run, with no atom moved. All the others leave it out.", "The hull is built from a list of measured and predicted phases of these elements, in the same method. Most of those were relaxed by a learned potential and then loosely by DFT, which in a few left the potential's cell as it was.", "In our tests the cohesive energies of 22 transition metals missed by 0.4 eV per atom on average, and a compound carries its elements' errors in proportion.", "The states at the Fermi level are averaged over about 0.1 eV.", "A label such as In1 counts that element's sites, in the structure's order.", "The formation energy is relative to bcc Ba, fcc Ag, tetragonal In and grey Sn.", "Our list of phases has no other structure of this formula, so none was compared.", "r²SCAN puts grey tin, the reference for Sn, about 0.1 eV per atom too far below white tin, the metal (against the real difference in Mehl et al., arXiv:2010.07168). So a metal's formation energy can be about 0.1 eV too high for each Sn atom, as our fit to measured intermetallics also finds, with a wide scatter. That changes its energy above the hull only where elemental Sn is a competing phase."], "values": {"formation_energy_eV_per_atom": -0.428, "energy_above_hull_meV_per_atom": 41, "cohesive_energy_eV_per_atom": 3.15, "band_gap_eV": 0.0, "states_at_fermi_level_per_eV_per_atom": 0.32, "unenhanced_sommerfeld_coefficient_mJ_per_K2_per_mol_of_atoms": 0.76, "density_g_per_cm3": 6.57, "volume_Å3_per_atom": 30.36, "magnetic_order": "none", "formation_energy_with_spin_orbit_eV_per_atom": -0.431, "band_gap_with_spin_orbit_eV": 0.0, "states_at_fermi_level_with_spin_orbit_per_eV_per_atom": 0.31, "dimensions_of_bonding": 3, "is_polar": false, "nearest_neighbours_Å": {"In–Sn": 2.83, "Ag–Sn": 2.94, "Ba–Ag": 3.76}, "neighbours": {"Ba": "2 Ag at 3.76 Å, 6 In (2 at 3.76 and 4 at 3.95 Å) and 9 Sn (4 at 3.89, 4 at 3.93 and 1 at 4.12 Å)", "Ag": "4 Sn at 2.94 Å, 4 In at 3.65 Å and 4 Ba at 3.76 Å", "In1": "4 Sn at 2.94 Å, 4 Ag at 3.65 Å and 4 Ba at 3.76 Å", "In2": "5 Sn (1 at 2.83 and 4 at 2.97 Å) and 4 Ba at 3.95 Å", "Sn1 and Sn2": "4 In at 2.97 Å, 4 Sn at 3.65 Å and 4 Ba at 3.93 Å", "Sn3": "3 In (1 at 2.83 and 2 at 2.94 Å), 2 Ag at 2.94 Å and 5 Ba (4 at 3.89 and 1 at 4.12 Å)"}, "lowest_mixture_of_other_formulas": [{"formula": "BaAgIn2Sn", "space_group": "I4mm", "share_of_atoms": 0.5, "formation_energy_eV_per_atom": -0.497, "structure_is_from": "OQMD"}, {"formula": "BaSn2", "space_group": "P-3m1", "share_of_atoms": 0.225, "formation_energy_eV_per_atom": -0.696, "structure_is_from": "the Materials Project"}, {"formula": "Sn", "share_of_atoms": 0.15}, {"formula": "BaIn4", "space_group": "I4/mmm", "share_of_atoms": 0.125, "formation_energy_eV_per_atom": -0.513, "structure_is_from": "the Materials Project"}], "energy_above_that_mixture_meV_per_atom": 41}, "structure": {"cell": {"a": 5.167, "c": 11.374}, "sites": [["Ba", "2g", 0, 0.5, 0.24], ["Ag", "1a", 0, 0, 0], ["In", "1b", 0.5, 0.5, 0], ["In", "2g", 0, 0.5, 0.629], ["Sn", "1c", 0.5, 0.5, 0.5], ["Sn", "1d", 0, 0, 0.5], ["Sn", "2g", 0, 0.5, 0.8774]], "relaxed_in": "r²SCAN", "before_relaxation": {"source": "a calculated one from the Alexandria database", "space_group": "P-4m2", "cell": {"a": 5.169, "c": 11.612}, "sites": [["Ba", "2g", 0, 0.5, 0.2397], ["Ag", "1a", 0, 0, 0], ["In", "1b", 0.5, 0.5, 0], ["In", "2g", 0, 0.5, 0.6318], ["Sn", "1c", 0.5, 0.5, 0.5], ["Sn", "1d", 0, 0, 0.5], ["Sn", "2g", 0, 0.5, 0.8774]]}}, "notes_on_the_results": {"notes": ["No moments survive from a start with parallel spins."]}, "run_times": {"relaxation_and_ground_state": ["The learned potential PET-MAD, first guess at the structure, which DFT may not use (10 atoms): 38 s on 4 vCPUs (AMD EPYC).", "r²SCAN single point, 4 runs (10 atoms): from 14 s (100 k-points, light settings) to 29 s (294 k-points) on 4 vCPUs (AMD EPYC), summing to 82 s.", "r²SCAN relaxation (10 atoms, 128 k-points, 5 steps): 13 s on 16 vCPUs (AMD EPYC).", "r²SCAN single point with band energies (10 atoms, 144 k-points, bands at 91 k-points): 19 s on 16 vCPUs (AMD EPYC).", "r²SCAN single point with density of states (10 atoms, 64 k-points, 512-point k-mesh for the density of states): 34 s on 4 vCPUs (AMD EPYC).", "r²SCAN+SOC single point with density of states (10 atoms, 64 k-points, 512-point k-mesh for the density of states): 37 s on 16 vCPUs (AMD EPYC).", "Together these used 29 vCPU-minutes."]}}